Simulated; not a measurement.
{"formula": "Ca2LaRuO6", "space_group": "Pc", "property": "band gap and magnetic moments under pressure", "method": {"name": "r²SCAN, from cells of slightly less and more volume with the shape and atoms relaxed, at 0 K", "program": "dft", "known_error": "In our tests of r²SCAN on nine mostly stiff crystals without moments, the gap's dE/d ln V was on average 1.0 eV from the measured one and its dE/dP 7 meV per GPa, though a soft crystal's error per GPa can be many times that, and those tests say nothing of a magnet's slopes."}, "notes": ["The remaining notes are on the crystal's structure and ground state.", "r²SCAN can choose the wrong magnetic order, or give one to a crystal that really has none."], "caution": "Some of these results are doubtful; see the notes after them.", "structure": {"cell": {"a": 5.603, "b": 5.854, "c": 9.805, "beta": 124.66}, "sites": [["Ca", "2a", 0, 0.1905, 0], ["Ca", "2a", 0.2649, 0.2467, 0.7475], ["La", "2a", 0.5256, 0.305, 0.4938], ["Ru", "2a", 0.7631, 0.2497, 0.2453], ["O", "2a", 0.0978, 0.2018, 0.4751], ["O", "2a", 0.423, 0.2932, 0.0181], ["O", "2a", 0.5323, 0.0679, 0.2967], ["O", "2a", 0.6549, 0.4703, 0.8099], ["O", "2a", 0.8767, 0.0264, 0.6816], ["O", "2a", 0.9968, 0.4298, 0.1947]], "relaxed_in": "r²SCAN", "starting_structure": "a calculated one from the Materials Project"}, "values": {"gap_slope_with_pressure_meV_per_GPa": -5.8, "gap_slope_with_log_volume_eV": 0.82, "least_direct_gap_slope_with_log_volume_eV": 0.87, "log_moment_slope_with_log_volume": 0.1, "hydrostatic_bulk_modulus_GPa": 141}, "ground_state": {"method": "r²SCAN", "program": "dft", "energy_above_hull_meV_per_atom": 0, "band_gap_eV": 1.54, "magnetic_order": "antiferromagnetic"}, "notes_on_the_results": {"notes": ["With 2% less and more volume (steps of 0.02 in ln V), and the shape and atoms relaxed, in the same magnetic order, the pressure changes by +2.95 and −2.69 GPa, which is a bulk modulus of 141 GPa. Each 1% of volume changes a by 0.30%, b by 0.32% and c by 0.35%, and the angles too.", "The r²SCAN gap changes by −17 meV when squeezed and by +16 meV when stretched, so dE/d ln V is 0.82 eV and dE/dP is −5.8 meV per GPa.", "The least direct gap changes by −18 meV when squeezed and by +17 meV when stretched, so its dE/d ln V is 0.87 eV and its dE/dP is −6.2 meV per GPa.", "The integral of the spin density's size, which is 0.31 μB per atom, changes by −0.19% when squeezed and by +0.19% when stretched, so d ln m/d ln V is 0.10.", "A slope of under 1 eV in the volume is within the method's error, so even its sign is unsure.", "The remaining notes are on the crystal's structure and ground state.", "Without a U, the gap in r²SCAN of a compound with moments on an open d shell can be several times too narrow.", "The ground state leaves out spin–orbit coupling, which is strong on Ru, and can change or remove the moments, and with them the order and any gap."]}, "run_times": {"this_property": ["r²SCAN relaxation in a fixed cell, 7 runs (40 atoms, 75 k-points, spin-polarised): from 74 s (2 steps) to 2.5 min (5 steps) on 16 vCPUs (AMD EPYC), summing to 13 min.", "r²SCAN single point with band energies, 3 runs (40 atoms, 75 k-points, bands at 39 k-points, spin-polarised): 91 s to 1.8 min each on 16 vCPUs (AMD EPYC), summing to 5.2 min.", "Together these used 5.0 vCPU-hours."]}}